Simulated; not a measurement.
{"material": "amorphous Ti₆₆W₂₂Nb₁₂ oxide", "nominal_atomic_percent": {"Nb": 3.66, "O": 69.51, "Ti": 20.12, "W": 6.71}, "how_its_cells_were_made": "The learned potential PET-MAD-S 1.6 cooled 6 melts of about 100 atoms (starting temperature 2700 to 3100 K) at 59 to 68 K/ps, with its pressure corrected to DFT's, to 45% of their starting temperature, and then to 300 K in a few ps. VASP, in r²SCAN+rVV10 without spin, then relaxed each glass's atoms and volume at 0 K. Springs kept the hot anions from pairing. So fast a quench leaves more disorder than a real glass has, and the composition may really crystallise or unmix.", "cell": "Number 2 of 6. One cell's values scatter about the glass's.", "atoms_in_the_cell": {"Nb": 4, "O": 68, "Ti": 20, "W": 6}, "structure": {"method": "A learned potential's quench, last relaxed in r²SCAN+rVV10 by our DFT code.", "cubic_cell_side_angstrom": 10.79, "positions_angstrom": {"Nb": [[9.05, 3.35, 4.73], [0.28, 6.95, 0.9], [2.06, 0.95, 6.3], [2.83, 2.76, 3.54]], "O": [[9.88, 3.9, 8.89], [9.49, 9.32, 5.54], [1.84, 1.17, 4.3], [10.7, 6.99, 9.71], [5.4, 10.44, 0.76], [1.3, 6.04, 2.36], [8.74, 1.33, 4.6], [3.8, 6.09, 3.59], [7.15, 1.2, 2.29], [6.22, 2.44, 7.07], [8.03, 0.1, 0.36], [4.67, 3.6, 3.77], [10.66, 2.62, 3.92], [2.31, 3.08, 1.86], [1.33, 10.56, 8.05], [1.34, 2.51, 7.15], [3.64, 5.22, 1.09], [9.01, 6.37, 7.28], [5.39, 6.59, 9.71], [8.36, 9.84, 3.14], [10.16, 5.2, 0.72], [6.14, 3.01, 0.93], [3.58, 0.27, 7.26], [1.23, 5.26, 7.71], [9.78, 4.93, 3.35], [2.23, 6.75, 5.41], [6.68, 7.52, 6.99], [3.07, 10.25, 10.28], [6.19, 1.8, 4.55], [7.69, 4.52, 5.63], [4.74, 4.71, 6.22], [0.08, 0.58, 5.99], [3.86, 6.56, 7.3], [4.48, 8.24, 5.51], [0.35, 9.71, 3.61], [4.93, 7.5, 1.35], [8.0, 7.28, 9.7], [9.31, 9.31, 8.27], [0.3, 7.88, 7.23], [10.51, 4.62, 5.6], [2.17, 7.49, 0.57], [9.0, 3.05, 0.86], [3.73, 2.0, 10.66], [6.69, 10.24, 5.98], [2.03, 0.29, 1.61], [6.79, 4.8, 8.22], [3.56, 2.17, 5.65], [7.71, 3.58, 3.19], [6.03, 6.34, 4.74], [10.14, 0.75, 2.15], [0.2, 7.32, 4.37], [7.31, 5.6, 1.16], [4.81, 9.24, 8.35], [2.82, 8.35, 2.99], [4.04, 4.27, 9.26], [2.39, 8.12, 8.63], [9.2, 2.86, 6.7], [1.48, 4.06, 10.26], [1.86, 9.6, 5.82], [2.02, 4.24, 4.35], [5.96, 10.04, 3.28], [7.63, 2.25, 9.38], [8.4, 7.14, 4.45], [0.11, 9.4, 0.28], [4.33, 1.48, 2.54], [9.89, 7.68, 2.01], [7.31, 8.39, 1.14], [0.2, 1.6, 10.43]], "Ti": [[0.12, 3.84, 7.26], [5.17, 2.93, 5.67], [0.66, 5.51, 4.11], [6.56, 6.93, 0.24], [10.56, 3.54, 10.47], [8.65, 4.61, 1.9], [3.16, 3.77, 0.02], [1.64, 8.57, 4.36], [7.56, 1.96, 0.36], [7.63, 3.23, 7.84], [5.05, 5.42, 8.37], [5.94, 2.61, 2.72], [9.48, 8.51, 3.86], [7.11, 0.18, 4.4], [5.66, 8.95, 6.75], [10.52, 0.8, 4.12], [3.8, 0.65, 0.97], [1.91, 6.83, 7.28], [7.66, 6.33, 5.82], [10.64, 9.67, 6.9]], "W": [[9.38, 7.52, 8.6], [4.35, 6.37, 5.31], [3.35, 6.89, 1.86], [6.95, 10.07, 1.65], [0.41, 0.25, 0.84], [3.02, 9.79, 8.6]]}}, "density": {"method": "The volume that VASP's r²SCAN+rVV10 gave after the learned potential's quench.", "known_error": "It was 4% from the measured density (root mean square) in 45 oxide glasses and dense films.", "g_per_cm3": 4.65}, "thermal_conductivity": {"method": "Calculated by the harmonic theory of Allen and Feldman, in r²SCAN+rVV10 without spin, by our plane-wave PAW DFT code. That relaxed the cell's atoms again at its volume, to 0.003 eV/Å, and found its force constants by perturbation theory, at 500 eV and Γ. They were interpolated to 4×4×4 wavevectors, with the long-ranged forces of the Born charges. A mode's diffusivity sums its couplings to the others by the heat flux, and we gave that sum's delta function a Gaussian's standard deviation of 1.2 meV, which is four spacings of the lower half of the modes. The modes have Bose–Einstein statistics, and the structure is frozen at every temperature. Anharmonicity, the long free paths of sound waves, any electrons' heat and a film's interfaces are left out.", "known_error": "It usually reads low, and it failed its check on films. For about 55 bulk oxide glasses at room temperature, it gave a median 0.8 of the measured value, and 0.65 to 1.1 for eight in ten. About a quarter of those were measured as diffusivities, which we multiplied by our own heat capacities. For 19 oxide and nitride films the median was 0.8 too, but that range was 0.5 to 1.6, and it predicted the changes between one laboratory's films no better than assuming none. In–Zn and In–Ga–Zn oxides read 0.45 to 0.75, and no oxide of Hf or Zr could be checked. Other temperatures are nearly unchecked, and the cold values can be much lower still, as Si₃N₄'s was at 100 K.", "cautions": ["Some of these results are doubtful; see the notes after them."], "at_300_k_w_per_m_k": 0.894, "along_x_y_and_z_at_300_k_w_per_m_k": [0.864, 0.988, 0.83], "by_temperature_w_per_m_k": {"100 K": 0.445, "150 K": 0.615, "200 K": 0.739, "250 K": 0.829, "300 K": 0.894, "400 K": 0.98, "500 K": 1.03, "600 K": 1.06}, "notes_on_the_results": {"cautions": ["In this cell, some interpolated modes away from Γ are imaginary, and are left out.", "In this cell, halving or doubling the Gaussian changes the value at 100 K by 14%."]}}, "dielectric_response": {"method": "Perturbation theory in r²SCAN+rVV10 by our DFT code, on a shifted 2×2×2 mesh, with the ions' part from the harmonic modes at Γ. One soft mode can dominate that part in a cell.", "known_error": "These weren't themselves checked against measurements. In 356 oxide cells both constants were a median 2% above those of a method in VASP, whose static constant erred by about 25% against measured oxides. That one was 1.6 to 1.8 times too high for five of nine films with much La or Zr, and only 0.4 to 0.6 of the four highest measured constants, those of Nb₂O₅, SrTa₂O₆, LaLuO₃ and a bismuth borate.", "electronic_dielectric_constant": 4.94, "static_dielectric_constant": 23.6, "mean_born_charges_e": {"Nb": 6.13, "O": -2.5, "Ti": 5.37, "W": 6.37}}, "run_times": ["r²SCAN+rVV10 relaxation, perturbation theory with a field and Allen–Feldman sums in our DFT code (98 atoms): 540 s on 16 vCPUs (AMD EPYC)."]}